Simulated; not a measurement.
{"formula": "Au3SiBi", "space_group": "Pmn2_1", "property": "Bader charges", "method": {"name": "r²SCAN, with Bader's analysis of the density", "program": "our DFT code", "known_error": "In our tests on over 100 crystals, our DFT code's and VASP's mean charges of an element differed by 0.01 e in the median, and by about 0.3 e at most, in perchlorates, where our DFT code's match a calculation with all the electrons."}, "notes": ["Sites are numbered by element in the order of the structure's list, and are given only where an element's atoms differ by 0.05 e or more.", "A Bader charge is not an oxidation state: in a salt it's usually smaller, and in an alloy it also counts how the atoms share the space.", "Our own script averages the atoms' charges, and gives any maximum of the density on a bond between two like atoms of a non-metal or metalloid to those atoms.", "Electrons between the atoms, as in an electride, count as an atom's unless the density has a maximum there.", "The values leave out spin–orbit coupling."], "structure": {"cell": {"a": 5.771, "b": 6.083, "c": 6.193}, "sites": [["Au", "2a", 0, 0.0821, 0], ["Au", "4b", 0.245, 0.5378, 0.4032], ["Si", "2a", 0, 0.7097, 0.1162], ["Bi", "2a", 0, 0.118, 0.5081]], "relaxed_in": "r²SCAN", "starting_structure": "a calculated one from the Alexandria database"}, "values": {"mean_charges_e": {"Au": -0.53, "Si": 0.87, "Bi": 0.72}, "charges_of_unlike_sites_e": {"Au1": -0.67, "Au2": -0.46}, "mean_basin_volumes_Å3": {"Au": 23.6, "Si": 12.7, "Bi": 25.1}}, "ground_state": {"method": "r²SCAN", "program": "our DFT code", "energy_above_hull_meV_per_atom": 55, "magnetic_order": "none"}, "run_times": {"this_property": ["Our DFT code, r²SCAN single point with Bader charges (10 atoms, 420 k-points): 39 s on 4 vCPUs (AMD EPYC)."]}}